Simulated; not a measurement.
{"formula": "HoAl3(BO3)4", "space_group": "R32", "property": "point defect", "of": {"defect": "F on O's site", "site": ["O", "9e", 0.8512, 0, 0.5]}, "method": {"name": "HSE06 supercell at one k-point, with the atoms held where r²SCAN left them after a search in PBEsol, and corrected for its size", "program": "VASP 6.6.1, with our DFT code for the band gap and the permittivities, and pydefect 0.10.1 for the correction"}, "notes": ["Charges from +1 to −1 were calculated, in a supercell of 120 atoms whose images lie 11.0 Å apart. There, at one mean-value k-point, away from Γ, VASP relaxed twelve defect structures with PBEsol, and then, with r²SCAN, the best at each charge that the defect held. A relaxation stops, often at its first step in the second functional, once it is predicted to gain under 4 meV more in the first or 8 meV in the second, and that gain is counted. One that runs out of steps may have up to 50 meV left. The size correction (after Kumagai and Oba) uses a static permittivity of 9.7 to 11.0 by axis. Of three sites it is on the one that is lowest at a charge of +1, by 0.22 and 0.24 eV in PBEsol. Its other charges were started only there, and on another site its levels may differ.", "Only the nearest neighbours are listed, so longer bonds may be left out.", "The remaining notes are on the crystal's structure and ground state.", "Ho is calculated as trivalent, with its 4f electrons held in the core, so their moment and levels are left out. Its PAW file is pslibrary's, regenerated with an added f projector that was set by agreement with VASP.", "The gap in r²SCAN is usually too narrow, but the 4f levels that are left out, above all Pr's and Tb's, can really lie inside a wide gap, and make the real one narrower still."], "caution": "Some of these results are doubtful; see the notes after them.", "values": {"host_band_gap_eV": 7.53, "stable_charges": [1, -1], "transition_levels": [{"charges": "+1/-1", "above_valence_band_eV": 5.71, "below_conduction_band_eV": 1.81}]}, "structure": {"cell": {"a": 9.276, "c": 7.208}, "sites": [["Ho", "3a", 0, 0, 0], ["Al", "9d", 0.5556, 0, 0], ["B", "3b", 0, 0, 0.5], ["B", "9e", 0.4433, 0, 0.5], ["O", "9e", 0.5916, 0, 0.5], ["O", "9e", 0.8512, 0, 0.5], ["O", "18f", 0.033, 0.2164, 0.1872]], "relaxed_in": "r²SCAN", "starting_structure": "a measured one from the Crystallography Open Database"}, "ground_state": {"method": "r²SCAN", "program": "our DFT code", "energy_above_hull_meV_per_atom": 0, "magnetic_order_without_4f_moments": "none"}, "notes_on_the_results": {"notes": ["VASP then ran HSE06 on three of the defect's structures and on the perfect cell, with the atoms held. Those are the states that were stable in r²SCAN or might become so, and the hybrid hasn't tested any other charge. The valence-band top is the perfect cell's highest level, moved by r²SCAN's step from its k-point to the true top, and the gap of 7.5 eV is HSE06's by our DFT code. The 4f electrons of Ho are held in the core, so any band edge, level or trapping that they would bring is left out.", "As the Fermi level rises through the gap, the defect's charge goes from +1 to −1. (+1/−1) lies 5.71 eV above the valence-band top and 1.81 eV below the conduction-band bottom. It takes more than one electron at once (negative U), and there the charge 0 lies 0.11 eV higher.", "Counting from the valence-band top, the study from r²SCAN's energies, in the same gap, has (+1/0) at 5.72 eV; (0/−1) at 5.73 eV.", "At a charge of +1, it has 1 B at 1.45 Å, where O had 1 B at 1.38 Å and 2 Al at 1.92 Å (of which 2 Al are now 2.15 Å away). At a charge of −1, it has 2 Al at 1.84 to 1.87 Å and 1 B at 2.13 Å, where O had 1 B at 1.38 Å and 2 Al at 1.92 Å, and one B atom has moved 0.8 Å away from the defect's site.", "HSE06 often makes so wide a gap too narrow, by a few tenths of an eV or, in the widest, by over 2 eV, so levels may lie further from one edge or both than is given, and one just inside the true gap may be missed."], "on_the_method": {"known_error": "Twenty donors' levels were 0.13 eV from measured ones on average, but the eight deeper than 0.1 eV were 0.3 off and the worst 1.2."}}, "run_times": {"this_property": ["Our DFT code, r²SCAN single point (20 atoms, 4×4×4 k-mesh): 17 s on 4 vCPUs (Intel Xeon).", "Our DFT code, HSE06 single point with band energies (20 atoms, 28 k-points, bands at 4 k-points): 47 s on 16 vCPUs (Intel Xeon).", "Our DFT code, r²SCAN single point with band energies (20 atoms, 100 k-points, bands at 4 k-points): 16 s on 4 vCPUs (Intel Xeon).", "Our DFT code, r²SCAN DFPT Γ-point phonons, permittivity and Born charges with their ground state (20 atoms, 4×4×4 k-mesh): 4.5 min on 16 vCPUs (AMD EPYC).", "pydefect, finite-size charge corrections, 13 runs: 2 to 3 s each on 4 vCPUs, summing to 29 s.", "Its runs, timed or not, include those on the perfect crystal, and the semilocal search for the defect's structures."]}}